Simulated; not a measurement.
{"formula": "MnFe2O4", "space_group": "Fd-3m", "property": "relaxed structure and ground state", "method": {"name": "HSEsol", "program": "dft", "in_general": "The crystal is relaxed with density functional theory in a plane-wave PAW code, using HSEsol, a hybrid of PBEsol with a quarter of exact exchange at short range, with spin. DFT starts from a learned potential's guess (PET-MAD or PET-OMat) where that lies near the starting structure, and from the starting structure too where the guess goes far. A few collinear magnetic orders are tried wherever a moment survives, and the relaxation keeps the starting symmetry unless such an order lowers it. All this is at 0 K, for perfectly ordered crystals, without zero-point energy, spin–orbit coupling, a Hubbard U or long-range dispersion forces. Here r²SCAN relaxes each crystal first and searches its magnetic orders. HSEsol then relaxes it again on a coarser k-mesh, and its energy is corrected to the usual mesh by the change that r²SCAN shows between the two. In HSE06, where we tested it, that leaves an error of about 2 meV per atom in an insulator, and up to 20 in a metal. Where both functionals give a crystal no moments and a gap of over 0.15 eV, and r²SCAN shows that the coarser mesh displaces its structure, that is corrected in the same way.", "caveats": ["HSEsol keeps HSE06's screening length, which HSE06's authors chose partly by its agreement with 13 solids' measured band gaps, and this crystal may have been among them.", "It is calculated as a normal spinel, with all the Mn on the tetrahedral sites. Real samples are partly inverted."]}, "caution": "Some of these results are doubtful; see the notes after them.", "values": {"volume_Å3_per_atom": 10.7, "density_g_per_cm3": 5.11, "formation_energy_eV_per_atom": -1.893, "band_gap_eV": 1.46, "least_direct_gap_eV": 1.46, "magnetic_order": "ferrimagnetic", "net_spin_moment_μB_per_formula_unit": 5.0, "largest_atomic_spin_moment_μB": 4.0}, "structure": {"origin_choice": 2, "cell": {"a": 8.431}, "sites": [["Mn", "8a", 0.125, 0.125, 0.125], ["Fe", "16d", 0.5, 0.5, 0.5], ["O", "32e", 0.2612, 0.2612, 0.2612]], "relaxed_in": "HSEsol", "starting_structure": "a measured one from the Crystallography Open Database", "before_relaxation": {"space_group": "Fd-3m", "origin_choice": 2, "cell": {"a": 8.498}, "sites": [["Mn", "8a", 0.125, 0.125, 0.125], ["Fe", "16d", 0.5, 0.5, 0.5], ["O", "32e", 0.2639, 0.2639, 0.2639]]}}, "measured": ["The calculation began from the structure of COD 1528316 (Antic et al., The Journal of Physical Chemistry B, 2004)."], "notes_on_the_results": {"notes": ["Relaxed MnFe₂O₄: space group Fd-3m, 14 atoms in the primitive cell, 10.70 Å³ per atom, 5.11 g/cm³", "Neighbours: Mn has 4 O at 1.99 Å [MnO₄ tetrahedron]. Fe has 6 O at 2.02 Å [FeO₆ octahedron, angles 84 to 96°]. O has 1 Mn at 1.99 Å and 3 Fe at 2.02 Å. The shortest Fe–Fe distance is 2.98 Å, Mn–Fe 3.50 Å and Mn–Mn 3.65 Å.", "Formation energy: −1.893 eV per atom, from antiferromagnetic δ-Mn (space group Im-3m, not its usual form), ferromagnetic bcc Fe (space group Im-3m) and O₂ molecules.", "Magnetism: ferrimagnetic, with a net moment of 5.00 μB per formula unit (μ₀M = 0.778 T). Spins are parallel out to 2.98 Å, and opposed in all of the Fe–Mn pairs at 3.50 Å and in none of the Mn–Mn pairs at 3.65 Å. The moments within atomic spheres, whose radii are about 0.4 of each atom's shortest bond and so grow with it, are Mn −3.90, Fe 4.00, O 0.26 μB. r²SCAN searched the magnetic orders from ten collinear starts. HSEsol ran two states with opposed spins, and the lowest was then relaxed in it, as were parallel spins. In HSEsol it lies 183 meV per Mn or Fe atom below them. In r²SCAN itself, the best order with opposed spins lies 288 meV per Mn or Fe atom below parallel spins.", "r²SCAN had relaxed the crystal to 10.81 Å³ per atom.", "The first relaxation, in r²SCAN, ended with no gap, so HSEsol was also started from the starting structure. That start ended within 4 meV per atom of the first, which is too near to rank them on these k-meshes. The first one's result is given.", "Band gap (HSEsol): 1.46 eV, direct, at Γ. Both edges belong to the minority spin. On this structure r²SCAN's gap is 0.09 eV, and direct."]}, "run_times": {"this_calculation": ["r²SCAN single point, 37 runs (spin-polarised): from 8 s (14 atoms, 4×4×4 k-mesh) to 52 s (14 atoms, 8×8×8 k-mesh) on 4 vCPUs, summing to 14 min.", "r²SCAN single point, 3 runs (28 atoms, 64 k-points, spin-polarised, light settings): 26 to 77 s each on 16 vCPUs, summing to 2.7 min.", "r²SCAN relaxation, 3 runs (14 atoms, spin-polarised): from 19 s (6×6×6 k-mesh, 4 steps) to 41 s (5×5×5 k-mesh, 7 steps) on 16 vCPUs (Intel Xeon), summing to 89 s.", "r²SCAN+U single point, 13 runs (spin-polarised): from 6 s (14 atoms, 4×4×4 k-mesh, light settings) to 25 s (28 atoms, 32 k-points, light settings) on 4 vCPUs, summing to 3.0 min.", "r²SCAN+U single point (28 atoms, 32 k-points, spin-polarised, light settings): 24 s on 16 vCPUs (Intel Xeon).", "HSEsol single point, 11 runs (14 atoms, 4×4×4 k-mesh, spin-polarised): 28 s to 2.1 min each on 16 vCPUs, summing to 13 min.", "PBEsol+U single point, 5 runs (14 atoms, 16 k-points, spin-polarised): 3 to 5 s each on 4 vCPUs (Intel Xeon), summing to 20 s.", "HSEsol relaxation, 5 runs (14 atoms, 4×4×4 k-mesh, spin-polarised): from 2.2 min to 3.7 min (both of those: 4 steps) on 16 vCPUs, summing to 14 min.", "r²SCAN single point with band energies (14 atoms, 9×9×9 k-mesh, bands at 68 k-points, spin-polarised): 18 s on 16 vCPUs (Intel Xeon).", "r²SCAN single point with band energies (14 atoms, 9×9×9 k-mesh, bands at 2 k-points, spin-polarised): 35 s on 4 vCPUs (Intel Xeon).", "Together these used 9.6 vCPU-hours."]}}